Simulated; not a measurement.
{"formula": "Ba6Y2Co4O15", "space_group": "P2/c", "property": "magnetic ground state among collinear orders", "method": {"name": "r²SCAN+U (U = 2.3 eV on Co)", "program": "dft", "known_error": "On oxides and halides with a U in our tests, it told rightly whether a magnet has a net moment or is an antiferromagnet in 158 of 184, missed measured ordered moments by 0.3 μB on average, and gave an order to 10 of 11 that really have none. Its competing phases and elements may have used one too. Put on one zero, their energies agreed within 0.13 meV per atom in nine of ten, but about one magnetic run in fifty ended in another state."}, "notes": ["The moments are spins alone, and a site's is that within a sphere whose radius is about 0.4 of its atom's shortest bond.", "A label such as Co1 counts that element's sites, in the structure's order.", "In our tests on oxides, the gap in r²SCAN with a U missed measured ones by 0.5 eV on average, and was about as often too wide as too narrow."], "caution": "Some of these results are doubtful; see the notes after them.", "values": {"magnetic_order": "antiferromagnetic", "kind_of_order_is_decided_in_this_method": true, "net_moment_μB_per_formula_unit": 0.0, "site_moments_μB": {"Co1": [2.72, -2.72], "Co2": [2.79, -2.79], "O2": [0.21, -0.21], "O3": [0.16, -0.16], "O4": [0.16, -0.16], "O5": [0.15, -0.15], "O6": [0.19, -0.19], "O7": [0.26, -0.26], "O8": [0.22, -0.22]}, "list_of_orders": [{"order": "the ground state's order (spins opposed in all of the Co1–Co1 pairs at 3.74 Å, all at 4.30 Å, none of the Co1–Co2 pairs at 4.64 Å and all at 4.82 Å)", "energy_meV_per_magnetic_atom": -48}, {"order": "spins opposed in all of the Co1–Co1 pairs at 3.74 Å, none at 4.30 Å, none of the Co1–Co2 pairs at 4.64 Å and all at 4.82 Å", "energy_meV_per_magnetic_atom": -47}, {"order": "spins opposed in all of the Co1–Co1 pairs at 3.74 Å, none at 4.30 Å, all of the Co1–Co2 pairs at 4.64 Å and all at 4.82 Å", "energy_meV_per_magnetic_atom": -47}, {"order": "parallel spins", "energy_meV_per_magnetic_atom": 0}]}, "structure": {"cell": {"a": 7.982, "b": 5.981, "c": 18.304, "beta": 90.97}, "sites": [["Ba", "2e", 0, 0.2089, 0.25], ["Ba", "2f", 0.5, 0.1707, 0.25], ["Ba", "4g", 0.0199, 0.2506, 0.5888], ["Ba", "4g", 0.4975, 0.2529, 0.9224], ["Y", "4g", 0.2456, 0.2469, 0.411], ["Co", "4g", 0.2338, 0.2789, 0.763], ["Co", "4g", 0.2464, 0.2467, 0.0637], ["O", "2e", 0, 0.6934, 0.25], ["O", "4g", 0.0422, 0.269, 0.1074], ["O", "4g", 0.2351, 0.0111, 0.5029], ["O", "4g", 0.2345, 0.484, 0.993], ["O", "4g", 0.2494, 0.0472, 0.8359], ["O", "4g", 0.2796, 0.4589, 0.3095], ["O", "4g", 0.3005, 0.1467, 0.6808], ["O", "4g", 0.4685, 0.2575, 0.0892]], "relaxed_in": "r²SCAN+U (U = 2.3 eV on Co)", "starting_structure": "a calculated one from the Materials Project"}, "ground_state": {"method": "r²SCAN+U", "program": "dft", "energy_above_hull_meV_per_atom": 0}, "notes_on_the_results": {"notes": ["By their coarse meshes of k-points, the list's energies can be several meV off.", "Spins are opposed in all of the Co1–Co1 pairs at 3.75 Å and in all at 4.28 Å. The spins form (210) layers 1.5 to 1.8 Å apart, two up and two down. The pairs that O bridges at over 140° are Co–O–Co at 3.75 Å (170°), all opposed.", "This is the lowest state found from 53 collinear starts. The list's distances and energies, per Co, are from rougher runs with fewer k-points, on the structure relaxed from parallel spins. With the two compared states relaxed and with the full k-points, this state lies 50 meV per Co below parallel spins. The list leaves out further states, from −47 up.", "The electrons with a U may settle in several states, and this is the lowest that a search found in this cell."]}}